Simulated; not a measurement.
{"material": "amorphous SiO₂/largely crystalline HfO₂ with an oxide layer of 75% V and 25% Y", "family": "dipole layers between amorphous silica and largely crystalline hafnia", "design": {"dopant": "V", "codopant": "Y", "share": 25}, "added_cations_1e14_per_cm2": {"V": 5.44, "Y": 1.81}, "method": "Learned potentials made this structure. NEP89 quenched the two films, and PET-MAD relaxed them, and then, with every mass set to 25 u, melted the middle of the stack at 5000 K, held it at 3200 K for 4.5 ps, cooled it to 1400 K in 9 ps and then to 100 K, and relaxed it. r²SCAN at 500 eV (PAW, Γ point, dipole correction) then relaxed it for up to 12 steps, towards 0.12 eV/Å. Atoms tagged 0 stayed where the potentials put them, and those tagged 2 moved as one body. The undoped stacks' and crystalline oxides' values were calculated beforehand in the DFT code, with the same PAW files. A threshold shift is the vacuum step of a blank, which is the same stack with a layer of HfO₂, less this stack's.", "check_against_measurements": "This method missed its check: for six elements, differences between mean shifts were 0.32 V off, where 0.25 was allowed and predicting no change gives 0.44. That supports a large change's direction, and not its size. The other quantities are unchecked. No measured shift was compared for V. Measured with Y alone, in other stacks: −0.14 V for 0.1 nm of its oxide, and −0.22 V for 0.7 nm (Zheng et al., IEEE Transactions on Electron Devices, 2022).", "limits": "There is no silicon channel, gate metal or fixed charge, and the layer was put at the interface by hand. The potentials have no explicit long-range electrostatics. PET-MAD's energies favour large dipoles more than r²SCAN's do, so it probably exaggerates differences between layers. The slab's free faces can set its gap. The melt's height is fixed by an assumed volume for each oxide, which the added thickness mostly repeats.", "note": "This is one small glass. Its step scatters from glass to glass by 0.6 to 1.2 V, depending on the layer, so only the mean of many is a prediction. A state's shares are as the DFT code divides it among the atoms, and another division would give other shares.", "zero_of_the_shifts": "The blank only adds HfO₂ to HfO₂, which should shift nothing, yet its vacuum step lies 0.26 ± 0.05 V from that of the stack with no layer, for an unknown cause. So the zero of these shifts is unsure by about that much, and those from the blank were mostly more negative than the measured ones.", "threshold_shift_of_all_cells_V": {"mean": -0.318, "standard_error": 0.074, "cells": 126, "mean_from_the_stack_with_no_layer": -0.05}, "r2SCAN": {"vacuum_step_hafnia_less_silica_eV": -1.581, "slab_gap_eV": 2.003, "highest_filled_state_shares": {"O": 0.94, "Si": 0.02, "Hf": 0.0, "V": 0.01, "Y": 0.03}, "lowest_empty_state_shares": {"O": 0.25, "Si": 0.0, "Hf": 0.04, "V": 0.71, "Y": 0.0}, "threshold_shift_V": 0.352, "largest_force_left_eV_per_angstrom": 0.079, "dopants": {"V": {"effective_coordination_number": 3.88, "oxygen_bond_angstrom": 1.723, "share_of_its_oxygens_on_Si": 0.13, "share_of_its_oxygens_on_Hf": 0.7}, "Y": {"effective_coordination_number": 5.08, "oxygen_bond_angstrom": 2.252, "share_of_its_oxygens_on_Si": 0.2, "share_of_its_oxygens_on_Hf": 0.5}}, "Si_O_Si_bridges": 45, "oxygens_on_one_Si": 6, "O_O_bonds": 0}, "structure_from_the_learned_potentials": {"cell_angstrom": [10.5, 10.5, 30.0], "elements": "O Si O O Si Si O O O O O Si O Si O Si O O Si O O O O Si Si O Si O Si O Si O O O Si Si O O Si O O O Si O Si O Si Si Si O O O Si Si O O O Si O O O O O O O Si O O O O O O O O O Hf Hf O O O O O O O O Hf O O O O O O O Hf O O O O O O Hf Hf O O O O Hf O Hf Hf O O O Hf Hf O O O O Hf O O O Hf O Hf O O O Hf Hf Hf O Hf O Hf O Hf Hf Hf Hf O O Hf O O O O O O V O O V V O O V Y O O O O V O O O Y V O", "tags": "10000011001001100010110110111100101010111001000100110000111000100000101021221112222212211222121221111221111112211112122111212222222222111122111111111111111111111111111111", "positions_angstrom": [[8.322, 9.538, 9.734], [5.124, 1.172, 6.333], [5.323, 3.706, 8.671], [8.865, 1.651, 6.036], [7.66, 2.62, 6.555], [10.136, 1.412, 7.006], [7.31, 1.608, 12.537], [3.558, 0.636, 10.413], [8.237, 4.099, 6.302], [4.528, 6.225, 8.677], [10.217, 9.334, 11.902], [8.641, 9.618, 8.163], [7.549, 8.554, 5.311], [3.213, 1.243, 11.886], [2.763, 2.788, 11.946], [0.167, 6.698, 8.697], [8.772, 8.165, 7.461], [3.753, 8.69, 9.138], [2.893, 9.985, 9.483], [9.89, 0.076, 7.884], [8.912, 2.771, 10.615], [4.665, 1.114, 12.62], [0.75, 8.021, 7.901], [9.7, 7.81, 11.572], [0.811, 10.355, 11.282], [2.434, 0.303, 8.196], [7.196, 8.812, 10.679], [8.085, 7.855, 11.624], [2.176, 4.049, 11.123], [3.292, 4.433, 10.05], [5.025, 7.752, 8.721], [9.002, 6.321, 5.492], [6.04, 1.797, 10.382], [10.246, 2.674, 8.034], [8.578, 2.593, 12.217], [6.013, 2.256, 8.868], [9.76, 1.846, 13.046], [3.163, 4.462, 7.273], [10.297, 2.53, 9.765], [5.504, 3.16, 18.97], [6.332, 9.896, 11.492], [3.552, 1.296, 5.952], [1.809, 5.321, 6.971], [1.901, 0.401, 12.391], [9.44, 5.14, 6.521], [1.423, 5.681, 8.524], [2.34, 0.419, 6.587], [7.781, 4.296, 14.452], [8.935, 7.883, 5.852], [7.305, 10.165, 7.438], [1.64, 9.382, 10.291], [8.238, 4.028, 12.892], [4.047, 4.688, 8.665], [1.264, 8.144, 6.352], [5.156, 1.198, 7.971], [0.493, 4.634, 6.251], [6.204, 7.907, 9.803], [6.06, 0.969, 11.773], [0.3, 1.079, 10.329], [9.471, 5.82, 7.998], [0.996, 1.225, 6.181], [10.416, 8.448, 5.448], [2.898, 4.174, 18.727], [2.024, 6.709, 6.105], [6.22, 2.295, 5.843], [6.49, 9.203, 6.39], [7.465, 2.416, 8.159], [5.609, 8.139, 7.245], [10.242, 7.159, 10.178], [2.268, 9.375, 6.064], [0.825, 3.649, 10.323], [5.518, 10.246, 5.655], [4.444, 4.993, 24.639], [8.361, 4.69, 20.888], [6.928, 10.242, 22.871], [8.403, 3.242, 24.258], [1.312, 8.55, 19.215], [8.85, 3.256, 15.345], [2.951, 9.791, 19.217], [1.678, 3.239, 22.872], [4.446, 8.491, 24.636], [6.926, 3.243, 22.876], [9.651, 3.25, 22.671], [4.446, 1.492, 24.636], [2.762, 7.876, 20.667], [5.814, 4.993, 23.166], [4.404, 10.244, 22.679], [5.709, 1.561, 21.066], [7.966, 10.212, 18.984], [1.679, 6.739, 22.875], [2.004, 1.487, 24.686], [9.698, 1.494, 24.624], [2.305, 6.736, 18.129], [0.565, 4.989, 23.158], [5.427, 8.497, 21.022], [7.258, 8.493, 24.687], [2.003, 4.986, 24.688], [3.194, 1.674, 20.423], [8.267, 8.485, 20.837], [0.334, 8.771, 20.935], [1.12, 5.059, 18.753], [0.568, 8.488, 23.155], [4.4, 6.744, 22.68], [5.363, 10.097, 18.782], [4.242, 8.166, 16.792], [5.66, 4.666, 21.077], [7.024, 0.098, 17.125], [8.328, 1.691, 20.945], [9.555, 1.261, 14.936], [0.569, 1.488, 23.155], [7.259, 1.491, 24.686], [2.454, 1.265, 17.39], [0.722, 5.125, 14.579], [4.344, 0.098, 20.57], [9.888, 3.068, 20.612], [2.004, 8.49, 24.686], [6.323, 3.71, 14.804], [6.928, 6.742, 22.876], [1.681, 10.239, 22.87], [6.811, 8.47, 19.375], [4.912, 6.884, 19.142], [0.312, 1.358, 21.106], [9.697, 4.994, 24.632], [6.958, 3.195, 20.41], [9.699, 8.49, 24.627], [8.404, 6.74, 24.259], [4.399, 3.247, 22.681], [9.651, 6.743, 22.67], [7.257, 4.992, 24.689], [3.149, 3.238, 24.265], [8.405, 10.24, 24.256], [5.816, 1.491, 23.164], [9.654, 10.242, 22.67], [3.151, 10.238, 24.262], [7.78, 6.725, 19.062], [3.983, 3.494, 20.28], [10.024, 4.705, 17.463], [9.125, 6.561, 20.548], [3.15, 6.738, 24.265], [5.817, 8.492, 23.164], [9.311, 10.368, 20.582], [3.215, 5.42, 20.83], [0.419, 4.931, 20.718], [3.774, 10.093, 17.39], [1.751, 7.641, 14.38], [10.17, 6.821, 12.767], [0.264, 10.41, 18.872], [10.344, 1.719, 16.818], [8.625, 3.123, 18.991], [1.957, 5.307, 12.155], [0.918, 1.387, 18.08], [5.146, 0.774, 16.491], [10.069, 7.983, 16.106], [4.046, 6.868, 20.808], [0.905, 8.741, 15.528], [7.418, 2.1, 17.148], [0.014, 6.908, 19.064], [8.598, 3.564, 17.266], [5.5, 3.181, 16.667], [0.754, 2.854, 18.984], [7.021, 8.516, 17.264], [7.348, 4.645, 17.234], [1.828, 9.146, 16.95], [4.002, 6.691, 17.61], [8.044, 5.801, 14.929], [4.477, 5.402, 16.72], [8.123, 0.108, 15.465], [8.315, 6.755, 16.801], [1.125, 6.178, 13.487], [0.465, 10.24, 14.86]]}, "structure_after_r2SCAN": {"cell_angstrom": [10.5, 10.5, 30.0], "elements": "O Si O O Si Si O O O O O Si O Si O Si O O Si O O O O Si Si O Si O Si O Si O O O Si Si O O Si O O O Si O Si O Si Si Si O O O Si Si O O O Si O O O O O O O Si O O O O O O O O O Hf Hf O O O O O O O O Hf O O O O O O O Hf O O O O O O Hf Hf O O O O Hf O Hf Hf O O O Hf Hf O O O O Hf O O O Hf O Hf O O O Hf Hf Hf O Hf O Hf O Hf Hf Hf Hf O O Hf O O O O O O V O O V V O O V Y O O O O V O O O Y V O", "tags": "10000011001001100010110110111100101010111001000100110000111000100000101021221112222212211222121221111221111112211112122111212222222222111122111111111111111111111111111111", "positions_angstrom": [[8.324, 9.529, 9.734], [5.124, 1.172, 6.333], [5.323, 3.706, 8.671], [8.865, 1.651, 6.036], [7.66, 2.62, 6.555], [10.136, 1.412, 7.006], [7.357, 1.528, 12.517], [3.57, 0.624, 10.4], [8.237, 4.099, 6.302], [4.528, 6.225, 8.677], [10.22, 9.334, 11.887], [8.641, 9.618, 8.163], [7.549, 8.554, 5.311], [3.231, 1.221, 11.873], [2.753, 2.76, 11.941], [0.167, 6.698, 8.697], [8.772, 8.165, 7.461], [3.753, 8.69, 9.138], [2.888, 9.978, 9.478], [9.89, 0.076, 7.884], [8.923, 2.629, 10.555], [4.686, 1.104, 12.602], [0.75, 8.021, 7.901], [9.715, 7.806, 11.576], [0.831, 10.346, 11.282], [2.434, 0.303, 8.196], [7.205, 8.788, 10.674], [8.096, 7.841, 11.629], [2.176, 4.007, 11.094], [3.289, 4.374, 10.025], [5.025, 7.752, 8.721], [9.002, 6.321, 5.492], [6.047, 1.789, 10.381], [10.246, 2.674, 8.034], [8.671, 2.427, 12.16], [6.013, 2.256, 8.868], [9.865, 1.614, 12.911], [3.163, 4.462, 7.273], [10.326, 2.489, 9.737], [5.924, 2.906, 18.881], [6.32, 9.866, 11.472], [3.552, 1.296, 5.952], [1.809, 5.321, 6.971], [1.941, 0.362, 12.389], [9.44, 5.14, 6.521], [1.423, 5.681, 8.524], [2.34, 0.419, 6.587], [8.056, 4.116, 14.404], [8.935, 7.883, 5.852], [7.305, 10.165, 7.438], [1.654, 9.358, 10.296], [8.464, 3.879, 12.834], [4.047, 4.688, 8.665], [1.264, 8.144, 6.352], [5.156, 1.198, 7.971], [0.493, 4.634, 6.251], [6.212, 7.887, 9.796], [6.08, 0.941, 11.757], [0.395, 1.06, 10.286], [9.471, 5.82, 7.998], [0.996, 1.225, 6.181], [10.416, 8.448, 5.448], [3.313, 3.906, 18.621], [2.024, 6.709, 6.105], [6.22, 2.295, 5.843], [6.49, 9.203, 6.39], [7.465, 2.416, 8.159], [5.609, 8.139, 7.245], [10.236, 7.153, 10.178], [2.268, 9.375, 6.064], [0.804, 3.635, 10.328], [5.518, 10.246, 5.655], [4.884, 4.73, 24.521], [8.804, 4.441, 20.792], [7.368, 9.978, 22.753], [8.843, 2.979, 24.14], [1.74, 8.301, 19.101], [9.154, 3.072, 15.245], [3.347, 9.57, 19.098], [2.118, 2.976, 22.754], [4.886, 8.228, 24.517], [7.365, 2.98, 22.758], [10.091, 2.987, 22.553], [4.886, 1.229, 24.518], [3.216, 7.655, 20.558], [6.253, 4.73, 23.048], [4.844, 9.981, 22.56], [6.14, 1.293, 20.948], [8.371, 9.975, 18.891], [2.118, 6.476, 22.756], [2.444, 1.224, 24.568], [10.138, 1.231, 24.506], [2.725, 6.488, 18.0], [1.005, 4.726, 23.039], [5.861, 8.226, 20.913], [7.698, 8.23, 24.569], [2.443, 4.723, 24.569], [3.621, 1.43, 20.323], [8.699, 8.234, 20.739], [0.774, 8.514, 20.814], [1.544, 4.802, 18.627], [1.008, 8.225, 23.037], [4.84, 6.481, 22.562], [5.768, 9.859, 18.672], [4.633, 7.953, 16.648], [6.089, 4.417, 20.964], [7.386, -0.134, 17.04], [8.763, 1.431, 20.842], [9.829, 1.045, 14.825], [1.008, 1.225, 23.036], [7.699, 1.228, 24.568], [2.812, 1.018, 17.227], [0.808, 5.04, 14.504], [4.755, -0.143, 20.46], [10.324, 2.809, 20.494], [2.444, 8.227, 24.568], [6.614, 3.512, 14.765], [7.367, 6.478, 22.758], [2.121, 9.976, 22.751], [7.236, 8.234, 19.281], [5.326, 6.656, 19.008], [0.746, 1.103, 20.986], [10.137, 4.731, 24.514], [7.391, 2.943, 20.308], [10.138, 8.227, 24.509], [8.844, 6.477, 24.141], [4.838, 2.984, 22.563], [10.091, 6.48, 22.552], [7.696, 4.728, 24.571], [3.589, 2.975, 24.147], [8.844, 9.977, 24.138], [6.256, 1.228, 23.046], [10.094, 9.979, 22.552], [3.591, 9.975, 24.144], [8.202, 6.484, 18.968], [4.404, 3.25, 20.177], [10.423, 4.425, 17.362], [9.554, 6.311, 20.438], [3.59, 6.475, 24.147], [6.256, 8.229, 23.046], [9.732, 10.116, 20.473], [3.645, 5.185, 20.706], [0.868, 4.66, 20.59], [4.161, 9.855, 17.28], [2.0, 7.484, 14.274], [10.229, 6.841, 12.776], [0.659, 10.166, 18.74], [10.678, 1.498, 16.68], [9.016, 2.867, 18.898], [1.986, 5.296, 12.078], [1.282, 1.132, 17.917], [5.523, 0.555, 16.416], [10.397, 7.802, 16.074], [4.486, 6.626, 20.685], [1.215, 8.565, 15.46], [7.808, 1.859, 17.052], [0.448, 6.647, 18.958], [8.979, 3.324, 17.173], [5.838, 2.94, 16.62], [1.156, 2.579, 18.843], [7.403, 8.286, 17.175], [7.737, 4.412, 17.171], [2.202, 8.91, 16.844], [4.412, 6.48, 17.48], [8.315, 5.621, 14.859], [4.874, 5.185, 16.599], [8.429, -0.123, 15.338], [8.669, 6.538, 16.714], [1.186, 6.118, 13.42], [0.755, 10.052, 14.788]]}, "run_times": ["melt and quench of 2 cells with the learned potential PET-MAD, 64 runs (170 atoms): 2,615 to 6,395 s each on 4 vCPUs (AMD EPYC, Intel Xeon).", "r²SCAN relaxation, 128 runs (170 atoms): 99 to 728 s each on 16 vCPUs (AMD EPYC, Intel Xeon).", "HSE06 single point, 4 runs (170 atoms): 606 to 1,028 s each on 16 vCPUs (AMD EPYC, Intel Xeon)."]}